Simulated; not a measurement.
{"formula": "CsYP2O7", "space_group": "P2_1/c", "property": "dielectric response", "method": {"name": "r²SCAN perturbation theory, at 0 K", "program": "dft", "known_error": "In our tests against measurements, in r²SCAN, electronic permittivities of main-group and closed-shell compounds were typically 4% too high (65 crystals), and static ones under 20 were 4% off (85, mostly measured at room temperature)."}, "notes": ["The indices and the reflectance, at normal incidence, hold well below the gap and above the vibrations, and the polarisability is by Clausius and Mossotti's relation. A single permittivity is a mean over directions, and the single index and the reflectance follow from the mean electronic permittivity. The principal indices are listed lowest first, and the birefringence is their spread.", "Tensors have x along a and y in the plane of a and b, and a Born tensor is that of the atom at its site's listed position, with a row for each direction of the field. An element's sites are numbered in the structure's order.", "The listed frequencies are harmonic, at Γ and transverse, with each degenerate set given once. Stability away from Γ wasn't calculated.", "The remaining notes are on the crystal's structure and ground state.", "The gap in r²SCAN is typically 20 to 30% too narrow, by our tests."], "values": {"static_permittivity": 7.0, "electronic_permittivity": 2.52, "ionic_permittivity": 4.48, "refractive_index": 1.59, "principal_refractive_indices": [1.581, 1.587, 1.593], "birefringence": 0.011, "reflectance_below_the_gap": 0.052, "electronic_polarisability_Å3_per_formula_unit": 14.9, "static_permittivity_tensor": [[7.12, 0, -0.43], [0, 7.36, 0], [-0.43, 0, 6.52]], "electronic_permittivity_tensor": [[2.5, 0, 0], [0, 2.52, 0], [0, 0, 2.54]], "born_charges_e": [{"site": "Cs", "mean": 1.32, "tensor": [[1.39, 0, 0.1], [0, 1.28, 0.08], [0.1, 0.08, 1.3]]}, {"site": "Y", "mean": 3.98, "tensor": [[3.56, -0.15, 0.01], [0.27, 4.2, -0.17], [0.13, -0.08, 4.18]]}, {"site": "P1", "mean": 3.62, "tensor": [[3.51, 0.4, 0.07], [0.39, 3.53, 0.14], [-0.56, 0.08, 3.81]]}, {"site": "P2", "mean": 3.62, "tensor": [[3.86, -0.18, -0.27], [-0.49, 3.43, 0.2], [0.11, 0.25, 3.57]]}, {"site": "O1", "mean": -1.84, "tensor": [[-2.08, -0.84, -0.32], [-0.89, -1.98, -0.39], [-0.21, -0.36, -1.45]]}, {"site": "O2", "mean": -1.76, "tensor": [[-1.39, -0.24, -0.04], [-0.22, -2.54, 0.27], [0.05, 0.32, -1.34]]}, {"site": "O3", "mean": -1.81, "tensor": [[-1.04, -0.08, 0.13], [-0.08, -1.11, 0.01], [0.16, 0.04, -3.29]]}, {"site": "O4", "mean": -1.76, "tensor": [[-2.72, -0.18, 0.77], [-0.12, -1.17, 0.12], [0.92, 0.12, -1.38]]}, {"site": "O5", "mean": -1.79, "tensor": [[-1.18, -0.01, -0.16], [0, -1.18, -0.21], [-0.36, -0.25, -3.02]]}, {"site": "O6", "mean": -1.84, "tensor": [[-2.36, -0.99, -0.3], [-0.92, -1.97, -0.15], [-0.32, -0.14, -1.19]]}, {"site": "O7", "mean": -1.74, "tensor": [[-1.57, -0.37, 0.01], [-0.54, -2.47, 0.44], [-0.03, 0.46, -1.19]]}], "infrared_active_frequencies_cm-1": [45, 51, 54, 59, 67, 70, 80, 84, 107, 122, 132, 133, 140, 156, 158, 163, 175, 182, 187, 194, 223, 231, 238, 243, 246, 285, 290, 307, 309, 316, 329, 361, 380, 411, 417, 462, 464, 489, 490, 535, 538, 562, 563, 571, 572, 612, 614, 737, 745, 906, 907, 1019, 1020, 1058, 1063, 1078, 1092, 1103, 1114, 1126, 1127, 1206, 1210], "permittivity_that_each_adds": [0.02, 0.02, 0.62, 0.53, 0.01, 0.0, 0.39, 0.01, 0.0, 0.12, 0.02, 0.03, 0.09, 0.0, 0.02, 0.01, 0.04, 0.02, 0.0, 0.29, 0.04, 0.02, 0.71, 0.06, 0.09, 0.23, 0.12, 0.04, 0.03, 0.04, 0.03, 0.06, 0.0, 0.01, 0.0, 0.01, 0.0, 0.03, 0.0, 0.15, 0.0, 0.02, 0.0, 0.01, 0.02, 0.01, 0.0, 0.01, 0.01, 0.14, 0.0, 0.0, 0.0, 0.01, 0.01, 0.06, 0.03, 0.07, 0.04, 0.0, 0.1, 0.01, 0.0], "other_optical_frequencies_cm-1": [41, 45, 48, 49, 55, 57, 60, 72, 76, 77, 90, 90, 103, 116, 135, 138, 140, 144, 164, 172, 178, 186, 204, 227, 233, 237, 242, 255, 288, 292, 325, 327, 329, 333, 369, 373, 415, 417, 462, 464, 504, 509, 536, 537, 562, 563, 576, 578, 616, 618, 741, 745, 907, 910, 1019, 1022, 1064, 1071, 1080, 1091, 1105, 1110, 1114, 1141, 1142, 1213], "highest_polar_longitudinal_frequency_cm-1": 1228}, "structure": {"cell": {"a": 7.927, "b": 10.96, "c": 8.811, "beta": 104.36}, "sites": [["Cs", "4e", 0.1976, 0.1877, 0.0544], ["Y", "4e", 0.2364, 0.5989, 0.2532], ["P", "4e", 0.1305, 0.5977, 0.8214], ["P", "4e", 0.4264, 0.6309, 0.6833], ["O", "4e", 0.0042, 0.5042, 0.728], ["O", "4e", 0.084, 0.7262, 0.7587], ["O", "4e", 0.149, 0.5881, 0.9953], ["O", "4e", 0.319, 0.5633, 0.7938], ["O", "4e", 0.3275, 0.6057, 0.5159], ["O", "4e", 0.395, 0.0716, 0.7722], ["O", "4e", 0.4386, 0.7347, 0.2265]], "relaxed_in": "r²SCAN", "starting_structure": "a calculated one from the Materials Project"}, "ground_state": {"method": "r²SCAN", "program": "dft", "energy_above_hull_meV_per_atom": 0, "magnetic_order": "none"}, "notes_on_the_results": {"notes": ["Of the 4.48 that the ions add to the mean permittivity, 0.71 comes from the vibration at 238 cm⁻¹ (kinetic energy 60% Y and 33% O), 0.62 from that at 54 cm⁻¹ (67% Cs and 16% O) and 0.53 from that at 59 cm⁻¹ (67% Cs and 16% O). The polar vibrations' mean frequency, weighted by what each adds and taken over inverse squares, is 96 cm⁻¹.", "The lowest optical vibration's kinetic energy is 90% Cs, and the highest one's 59% O and 41% P.", "The structure's symmetry forbids piezoelectricity."]}, "run_times": {"this_property": ["r²SCAN DFPT Γ-point phonons, permittivity and Born charges with their ground state (44 atoms, 16 k-points, further k-points of its own for the field's response): 4.1 min on 16 vCPUs (Intel Xeon)."]}}